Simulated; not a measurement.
{"formula": "C8H18Cl2N2PtS2", "space_group": "P-1", "property": "orbital make-up of the electronic states", "method": {"name": "r²SCAN+rVV10, with Löwdin's projections of the states", "program": "our DFT code", "known_error": "In our tests on 61 crystals, our DFT code and VASP agreed within 0.05 eV on a centre and 1 point on a share nine times in ten, but another choice of orbitals often changes a share by 10 to 60% of itself, and typically moves a centre by 0.1 eV, or by 0.3 for an early metal's d and 0.7 for a metal's p."}, "notes": ["Our DFT code projects the states on free atoms' orbitals, made orthogonal by Löwdin's method, and our own script averages over energy, so counts and shares are approximate.", "A shell's centre is the mean energy of the middle 80% of its filled states, over all its element's atoms, and its marks are the means around their 10% and 90% points. Its count includes its share of the bonds, so a formally empty shell has one too.", "Energies are from the valence-band top, and states are counted down to −12 eV. A shell may have gaps between its marks, so its centre is a mean and needn't be a level. Weight in a distant band can pull a mark far out, and the centre too.", "The shares of the highest filled and the lowest empty state are means over any states that are degenerate with them. Those within 0.3 eV can differ, since a flatter band nearby can outweigh that state.", "The rest of the states lies in shells that aren't named, such as most elements' outer s, or in no orbital, as between the atoms. Most metals' empty p shells aren't projected on, so their neighbours' counts and shares take in part of that weight.", "These states are calculated without spin–orbit coupling, which would split Pt 5d.", "The remaining notes are on the crystal's structure and ground state.", "In a crystal of molecules, the gap in r²SCAN+rVV10 was typically 35 to 45% narrower than by G₀W₀ in our tests.", "With spin–orbit coupling a gap in r²SCAN+rVV10 is usually too narrow, so it needn't be nearer the real one than the gap without."], "caution": "Some of these results are doubtful; see the notes after them.", "structure": {"cell": {"a": 8.585, "b": 9.076, "c": 9.881, "alpha": 105.87, "beta": 105.99, "gamma": 95.01}, "sites": [["N", "2i", 0.1186, 0.2628, 0.2053], ["N", "2i", 0.2123, 0.8717, 0.9268], ["H", "2i", 0.0204, 0.4314, 0.6885], ["H", "2i", -0.0084, 0.4826, 0.1302], ["H", "2i", 0.1542, 0.626, 0.2665], ["H", "2i", 0.1751, 0.1814, 0.2445], ["H", "2i", 0.1133, 0.852, 0.6485], ["H", "2i", 0.1568, 0.9847, 0.5574], ["H", "2i", 0.2081, 0.9682, 0.8928], ["H", "2i", 0.2605, 0.1949, 0.4747], ["H", "2i", 0.2157, 0.8006, 0.5139], ["H", "2i", 0.2838, 0.5499, 0.8757], ["H", "2i", 0.3092, 0.6683, 0.0575], ["H", "2i", 0.3658, 0.0702, 0.8051], ["H", "2i", 0.3757, 0.3397, 0.7397], ["H", "2i", 0.4324, 0.2786, 0.4367], ["H", "2i", 0.4637, -0.0036, 0.6733], ["H", "2i", 0.4829, 0.6468, 0.9905], ["H", "2i", 0.5342, 0.2532, 0.6845], ["H", "2i", 0.4656, 0.5465, 0.2899], ["Pt", "2i", 0.0298, 0.8213, 0.0052], ["C", "2i", 0.0612, 0.526, 0.2477], ["C", "2i", 0.1387, 0.4007, 0.2957], ["C", "2i", 0.2044, 0.8955, 0.604], ["C", "2i", 0.3267, 0.7931, 0.9071], ["C", "2i", 0.3544, 0.2984, 0.5082], ["C", "2i", 0.3529, 0.657, 0.9622], ["C", "2i", 0.3706, 0.9649, 0.7215], ["C", "2i", 0.4553, 0.3395, 0.6705], ["S", "2i", 0.2556, 0.4616, 0.482], ["S", "2i", 0.4625, 0.8324, 0.8149], ["Cl", "2i", 0.1854, 0.2461, 0.9118], ["Cl", "2i", 0.2045, 0.9242, 0.2468]], "relaxed_in": "r²SCAN+rVV10", "starting_structure": "a measured one from the Crystallography Open Database"}, "values": {"filled_shells": {"N 2p": {"electrons_per_atom": 3.9, "centre_eV": -5.98, "lower_mark_eV": -9.9, "upper_mark_eV": -1.9}, "H 1s": {"electrons_per_atom": 0.6, "centre_eV": -5.84, "lower_mark_eV": -10.5, "upper_mark_eV": -3.4}, "Pt 5d": {"electrons_per_atom": 8.5, "centre_eV": -1.74, "lower_mark_eV": -5.6, "upper_mark_eV": -0.2}, "C 2p": {"electrons_per_atom": 2.9, "centre_eV": -5.47, "lower_mark_eV": -8.2, "upper_mark_eV": -3.3}, "S 3p": {"electrons_per_atom": 3.9, "centre_eV": -3.32, "lower_mark_eV": -7.9, "upper_mark_eV": -1.0}, "Cl 3p": {"electrons_per_atom": 5.5, "centre_eV": -2.39, "lower_mark_eV": -4.3, "upper_mark_eV": -0.6}}, "shares_within_0.3_eV_of_the_valence_band_top_percent": {"Pt 5d": 60, "Cl 3p": 13, "S 3p": 10, "N 2p": 5, "C 2p": 3, "H 1s": 1, "the rest": 8}, "shares_within_0.3_eV_of_the_conduction_band_bottom_percent": {"Pt 5d": 23, "C 2p": 23, "N 2p": 18, "Cl 3p": 10, "S 3p": 8, "H 1s": 5, "the rest": 12}, "shares_of_the_highest_filled_state_percent": {"Pt 5d": 76, "Cl 3p": 4, "N 2p": 3, "C 2p": 2, "H 1s": 1, "the rest": 14}, "shares_of_the_lowest_empty_state_percent": {"Pt 5d": 29, "C 2p": 14, "N 2p": 13, "Cl 3p": 12, "S 3p": 9, "H 1s": 6, "the rest": 17}}, "ground_state": {"method": "r²SCAN+rVV10", "program": "our DFT code", "energy_above_hull_meV_per_atom": 178, "magnetic_order": "none"}, "notes_on_the_results": {"notes": ["What a shell has below the lowest energy that is counted, as in the 2s bands of N, O and F, is left out, so its count can be short. That limit may run through a band here, so the marks and centres of H 1s may depend on it.", "The remaining notes are on the crystal's structure and ground state.", "Its volume ends 7% smaller than in the measured structure from which it began. The calculation leaves out thermal and zero-point expansion."]}, "run_times": {"this_property": ["Our DFT code, r²SCAN+rVV10 single point with density of states (66 atoms, 3×3×3 k-mesh, 294-point k-mesh for the density of states): 1.7 min on 16 vCPUs (AMD EPYC)."]}}